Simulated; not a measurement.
{"formula": "MnFe2I6Br2", "space_group": "P-3", "property": "band gap", "method": {"name": "HSE06, without phonons or spin–orbit coupling, but for the values that name the coupling", "program": "dft", "known_error": "In our tests on 44 magnetic insulators of 3d metals, HSE06 missed the measured gap, mostly an edge of absorption, by 0.7 eV on average, and was usually too wide."}, "notes": ["Whether the gap is direct is judged in the zone of the magnetic cell, which is twice as large as the crystal's primitive cell and folds its bands.", "That is with the moments along c, and is only an estimate, since a magnet's band edges may be other states in the two methods.", "The remaining notes are on the crystal's structure and ground state.", "r²SCAN+U+rVV10 can choose the wrong magnetic order, or give one to a crystal that really has none."], "caution": "The crystal's structure or ground state is in some doubt; see the notes after the results.", "values": {"band_gap_eV": 1.98, "gap_type": "indirect", "least_direct_gap_eV": 2.13, "band_gap_with_spin_orbit_eV": 1.65, "sizes_of_the_largest_moments_within_atomic_spheres_μB": {"Mn": 4.56, "Fe": 3.8, "Br": 0.18}}, "structure": {"cell": {"a": 7.145, "c": 9.732}, "sites": [["Mn", "1a", 0, 0, 0], ["Fe", "2d", "1/3", "2/3", 0.2596], ["I", "6g", -0.0094, 0.3224, 0.175], ["Br", "2d", "1/3", "2/3", 0.4946]], "relaxed_in": "r²SCAN+U+rVV10 (U = 1.7 eV on Mn and 2.5 eV on Fe)", "starting_structure": "a calculated one from the Alexandria database"}, "ground_state": {"method": "r²SCAN+U+rVV10", "program": "dft", "energy_above_hull_meV_per_atom": 137, "band_gap_eV": 1.37, "band_gap_with_spin_orbit_eV": 1.04, "magnetic_order": "antiferromagnetic"}, "notes_on_the_results": {"notes": ["The gap with spin–orbit coupling is HSE06's, less the 0.33 eV that the coupling takes from the gap in r²SCAN+U+rVV10 on this structure.", "The remaining notes are on the crystal's structure and ground state.", "The ground state's band edges weren't searched for again with spin–orbit coupling, so its gap with that may be too wide."]}, "run_times": {"this_property": ["HSE06 single point with band energies (22 atoms, 9 k-points, bands at 4 k-points, spin-polarised): 2.0 min on 32 vCPUs (Intel Xeon)."]}}